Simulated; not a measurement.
{"formula": "BaMnF4", "space_group": "I4/mcm", "property": "refractive index and optical absorption", "method": {"name": "r²SCAN+U by independent particles, moved to HSE06's gap, without excitons, local fields, phonons or spin–orbit coupling", "program": "dft", "known_error": "We have no test on magnets, and in our tests on 54 other crystals with direct gaps over 1.2 eV, it missed the refractive index measured below the gap by 3% on average."}, "notes": ["In a magnet one shift for all transitions is crude, and those within an ion's own shell, which colour many such crystals, are missing.", "The onsets share the error of HSE06's gap. We have no test on such salts of divalent manganese, and in our tests on ten ionic halides without moments, to which it gave 4 to 6 eV, HSE06 was 1.1 to 2.6 eV narrower than the measured band gap.", "The remaining notes are on the crystal's structure and ground state.", "In our tests on five chlorides and bromides, the gap in r²SCAN with a U was up to 1.5 eV too narrow. We have tested no fluoride, whose gap may be several eV too narrow.", "r²SCAN+U can choose the wrong magnetic order, or give one to a crystal that really has none."], "caution": "Some of these results are doubtful; see the notes after them.", "structure": {"cell": {"a": 5.91, "c": 11.589}, "sites": [["Ba", "4a", 0, 0, 0.25], ["Mn", "4d", 0, 0.5, 0], ["F", "16l", 0.182, 0.682, 0.1184]], "relaxed_in": "r²SCAN+U (U = 1.7 eV on Mn)", "starting_structure": "a calculated one from the Open Quantum Materials Database"}, "values": {"refractive_index_at_long_wavelengths": 1.5, "electronic_permittivity": 2.26, "refractive_index_at_589_nm": 1.51, "refractive_index_at_589_nm_by_polarisation": {"across c": 1.51, "along c": 1.52}, "birefringence_at_long_wavelengths": 0.004, "birefringence_at_589_nm": 0.004, "abbe_number": 76, "onset_of_direct_absorption_at_1_per_μm_eV": 6.24, "onset_above_band_gap_eV": 1.49, "onset_of_direct_absorption_at_10_per_μm_eV": 8.34, "direct_absorption_at_589_nm_per_μm": 0, "efficiency_of_an_ideal_solar_cell_0.5_μm_thick_by_direct_absorption_percent": 0.0}, "measured": ["Measured on BaMnF4 (Cmc21): refractive index 1.505 (at 589 nm, greatest principal value).", "Measured on BaMnF4 (Cmc21): refractive index 1.499 (at 589 nm, middle principal value).", "Measured on BaMnF4 (Cmc21): refractive index 1.489 (least principal value).", "Measured on BaMnF4 (Cmc21): refractive index 1.48 (at 589 nm, least principal value)."], "ground_state": {"method": "r²SCAN+U", "program": "dft", "energy_above_hull_meV_per_atom": 81, "magnetic_order": "antiferromagnetic"}, "notes_on_the_results": {"notes": ["Every transition is moved up by 1.15 eV, which makes the least direct gap 4.77 eV, as in HSE06. That is also its band gap, to within 0.02 eV.", "The transition across r²SCAN+U's least direct gap, at Γ, is forbidden or nearly so: its Kane energy 2|p|²/m is under 0.01 eV. No transition at that point up to 3.0 eV higher has a mean Kane energy of 1 eV.", "Direct absorption that is under 1 per μm, but can still matter in a thick piece, begins at the least direct gap of 4.77 eV.", "Some polarisation reaches 1 per μm at 6.24 eV, but from 6.42 to 7.12 eV none does, and only at 7.31 eV do they all. By axis, it is first reached at 6.24 eV across c and 7.31 eV along c. In between, the strongest absorption falls back to 0.32 per μm, at 6.62 eV.", "Up to 12 eV, the mean ε₂, smoothed by 0.1 eV, has a peak of 1.7 at 9.7 eV.", "A weaker band lies below the main absorption, and the onset at 1 per μm may be either's.", "The remaining notes are on the crystal's structure and ground state.", "The crystal lies 81 meV per atom above another structure of this formula, a measured one (COD 2104461) in space group Cmc2_1."]}, "run_times": {"this_property": ["HSE06 single point with band energies (12 atoms, 32 k-points, bands at 2 k-points, spin-polarised): 21 s on 16 vCPUs (Intel Xeon).", "r²SCAN+U single point with independent-particle optics (12 atoms, 200 k-points, 100-point k-mesh for the optics, 115 bands, k·p interpolation between the k-points, spin-polarised): 3.8 min on 4 vCPUs (Intel Xeon).", "r²SCAN+U single point with independent-particle optics (12 atoms, 200 k-points, 1 k-point for the optics, 43 empty bands, spin-polarised): 2.0 min on 4 vCPUs (Intel Xeon).", "Together these used 29 vCPU-minutes."]}}